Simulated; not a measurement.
{"formula": "KPtGe2", "space_group": "Cmcm", "property": "relaxed structure and formation energy", "method": {"name": "r²SCAN", "program": "our DFT code", "known_error": "On alloys and other crystals with few anions or none in our tests, it missed measured formation enthalpies by 0.05 eV per atom and volumes by 1.5% on average. Its competing phases and elements may have used any of our builds. Put on one zero, their energies agreed within 0.13 meV per atom in nine of ten, but about one magnetic run in fifty ended in another state."}, "notes": ["A learned potential took the relaxation's first steps, and DFT finished it. No distortion of lower symmetry was looked for, except any that an order of spins or orbitals brings, so the crystal may be unstable against one.", "The values with spin–orbit coupling rest on a further run, with no atom moved. All the others leave it out. In our tests on six compounds, our DFT code and VASP differed by 0.01 eV per atom on average in the coupling's effect on the formation energy.", "The hull is built from a list of measured and predicted phases of these elements, in the same method. Most of those were relaxed by a learned potential and then loosely by DFT, which in a few left the potential's cell as it was.", "In our tests the cohesive energies of 22 transition metals missed by 0.4 eV per atom on average, and a compound carries its elements' errors in proportion.", "The states at the Fermi level are averaged over about 0.1 eV.", "The formation energy is relative to bcc K, fcc Pt and diamond Ge.", "Our list of phases has no other structure of this formula, so none was compared."], "structure": {"cell": {"a": 4.073, "b": 12.62, "c": 7.268}, "sites": [["K", "4c", 0, 0.045, 0.25], ["Pt", "4c", 0, 0.7766, 0.25], ["Ge", "8f", 0, 0.3256, 0.0522]], "relaxed_in": "r²SCAN", "before_relaxation": {"source": "a calculated one from the Alexandria database", "space_group": "Cmcm", "cell": {"a": 4.133, "b": 12.637, "c": 7.365}, "sites": [["K", "4c", 0, 0.0463, 0.25], ["Pt", "4c", 0, 0.7774, 0.25], ["Ge", "8f", 0, 0.3257, 0.0535]]}}, "values": {"formation_energy_eV_per_atom": -0.387, "energy_above_hull_meV_per_atom": 16, "cohesive_energy_eV_per_atom": 3.96, "band_gap_eV": 0.0, "states_at_fermi_level_per_eV_per_atom": 0.34, "unenhanced_sommerfeld_coefficient_mJ_per_K2_per_mol_of_atoms": 0.81, "density_g_per_cm3": 6.75, "volume_Å3_per_atom": 23.35, "magnetic_order": "none", "formation_energy_with_spin_orbit_eV_per_atom": -0.373, "band_gap_with_spin_orbit_eV": 0.0, "states_at_fermi_level_with_spin_orbit_per_eV_per_atom": 0.36, "dimensions_of_bonding": 3, "is_polar": false, "nearest_neighbours_Å": {"Pt–Ge": 2.55, "K–Pt": 3.39}, "neighbours": {"K": "3 Pt (1 at 3.39 and 2 at 3.56 Å), 10 Ge (4 at 3.41, 4 at 3.73 and 2 at 3.82 Å) and 4 K (2 at 3.81 and 2 at 4.07 Å)", "Pt": "6 Ge (2 at 2.55 and 4 at 2.57 Å) and 3 K (1 at 3.39 and 2 at 3.56 Å)", "Ge": "3 Pt (1 at 2.55 and 2 at 2.57 Å), 3 Ge (1 at 2.88 and 2 at 2.89 Å) and 5 K (2 at 3.41, 2 at 3.73 and 1 at 3.82 Å)"}, "lowest_mixture_of_other_formulas": [{"formula": "KPt2Ge2", "space_group": "C2/c", "share_of_atoms": 0.625, "formation_energy_eV_per_atom": -0.528, "structure_is_from": "Alexandria"}, {"formula": "KGe", "space_group": "P-43n", "share_of_atoms": 0.25, "formation_energy_eV_per_atom": -0.29, "structure_is_from": "the Materials Project"}, {"formula": "Ge", "share_of_atoms": 0.125}], "energy_above_that_mixture_meV_per_atom": 16}, "notes_on_the_results": {"notes": ["The relaxed crystal is itself among the listed phases, one from Alexandria.", "No lower state came from starting with parallel or opposed spins."]}, "run_times": {"relaxation_and_ground_state": ["The learned potential PET-MAD, first guess at the structure, which DFT may not use (8 atoms): 20 s on 4 vCPUs (Intel Xeon).", "Our DFT code, r²SCAN single point, 11 runs: from 4 s (8 atoms, 192 k-points, light settings) to 42 s (16 atoms, 96 k-points, spin-polarised, light settings) on 4 vCPUs, summing to 3.6 min.", "Our DFT code, r²SCAN relaxation, 2 runs (8 atoms): 16 s (216 k-points, 6 steps) and 45 s (480 k-points, 4 steps) on 4 vCPUs.", "Our DFT code, r²SCAN single point with band energies (8 atoms, 240 k-points, bands at 208 k-points): 16 s on 4 vCPUs (AMD EPYC 9R45).", "Our DFT code, r²SCAN single point with density of states (8 atoms, 96 k-points, 768-point k-mesh for the density of states): 10 s on 4 vCPUs (Intel Xeon 6975P-C).", "Our DFT code, r²SCAN+SOC single point with density of states (8 atoms, 96 k-points, 768-point k-mesh for the density of states): 38 s on 4 vCPUs (AMD EPYC 9R45).", "Together these used 24 vCPU-minutes."]}}